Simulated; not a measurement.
{"formula": "SiP2", "space_group": "Pa-3", "property": "an insulator's band gap by Slater's half-occupation idea, a semilocal stand-in for GW", "method": {"name": "the DFT-1/2 method, starting from the crystal as relaxed in r²SCAN", "program": "VASP 6.6.1; Quantum ESPRESSO 7.5 for the free atoms' tabulated potentials", "run_in": "PBEsol-1/2", "in_general": "Ferreira, Marques and Teles's method (2008) adds to PBEsol the change in an atom's potential on losing half an electron, cut off to give the widest gap. It is self-consistent, without spin–orbit coupling. Against Tran and Blaha's measured gaps (2017), ours average 0.3 eV too wide for 32 semiconductors (at worst 1.0), and too narrow for five wide-gap oxides (0.5), seven wide-gap halides (1.0), and copper(I) oxide and halides (0.9). Quantum ESPRESSO's atomic code gives that change in the potential, and VASP the levels. Our own scripts trim the change, add it to the PAW data, choose the shells and radii, and find the band edges.", "caveats": ["Its base functional and its rule for d shells were kept here partly because the alternatives overshot measured gaps further, and this crystal may have been among those compared."]}, "structure": {"cell": {"a": 5.725}, "sites": [["Si", "4a", 0, 0, 0], ["P", "8c", 0.3914, 0.3914, 0.3914]], "relaxed_in": "r²SCAN", "starting_structure": "a measured one from the Crystallography Open Database"}, "values": {"band_gap_in_PBEsol-1/2_in_eV": 0, "excess_of_the_least_direct_gap_over_the_band_gap_in_PBEsol-1/2_in_eV": null}, "notes_on_the_results": {"notes": ["Band gap in PBEsol-1/2, by VASP, on the structure that r²SCAN gave: none, as the valence and conduction bands overlap, by at least 0.43 eV.", "In plain PBEsol, the valence top's projection on the atoms' orbitals is 97% P p. A quarter of an electron was taken from P 3p, since its atoms are bonded to corrected atoms and share the hole with them.", "The radius was scanned on a coarser k-mesh, where plain PBEsol gives no gap, and its bands overlap by at least 0.88 eV. With P 3p's potential cut off at any of 8 radii from 0.48 to 2.31 Å, there is no gap.", "With the correction, the projection is 96% P p at the valence top, and 46% Si s, 36% P p and 18% P d at the conduction bottom. Only 44% of the bottom projects on the atoms' orbitals, so much of it lies outside their spheres, which those shares don't show.", "Band gap in r²SCAN itself, by our DFT code in the ground state: none, as the valence and conduction bands overlap, by at least 0.62 eV. The valence bands' top is at a point near k = (0.36, 0, 0), and the conduction bands' bottom at R. Here k is in the reciprocal axes of the conventional cell."]}, "run_times": {"this_calculation": ["VASP, PBEsol-1/2 ground state and band-edge search, with the coarser runs that choose the correction (12 atoms, 128 k-points): 7.6 min on 16 vCPUs (AMD EPYC)."]}}